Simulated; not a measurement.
{"formula": "Ti12IrIn3", "space_group": "P4/mmm", "property": "magnetic ground state among collinear orders", "method": {"name": "r²SCAN", "program": "dft", "known_error": "On metals with no moment on V to Ni or in an f shell in our tests, it told rightly whether a magnet has a net moment or is an antiferromagnet in 4 of 7, gave moments to 7 of 18 that have no magnetic order, and made weak magnets' moments several times too large. Its competing phases and elements may have used any of our builds. Put on one zero, their energies agreed within 0.13 meV per atom in nine of ten, but about one magnetic run in fifty ended in another state."}, "notes": ["The moments are spins alone, and a site's is that within a sphere whose radius is about 0.4 of its atom's shortest bond.", "A label such as Ti1 counts that element's sites, in the structure's order.", "The values with spin–orbit coupling rest on a further run, with no atom moved and the spins started along c. All the others leave it out.", "The polarisation is averaged over about 0.1 eV.", "r²SCAN can give a metal moments that are too large, or that the real one lacks, and can choose the wrong order."], "caution": "Some of these results are doubtful; see the notes after them.", "values": {"magnetic_order": "ferromagnetic", "kind_of_order_is_decided_in_this_method": false, "net_moment_μB_per_formula_unit": 14.34, "magnetisation_T": 0.58, "site_moments_μB": {"Ti1": 0.89, "Ti2": 1.29, "Ti3": 1.27, "Ti4": 0.52, "Ti5": 1.15, "Ir": -0.13, "In1": -0.07, "In2": -0.06}, "spin_polarisation_at_fermi_level_percent": 30, "with_spin_orbit": {"sizes_of_spin_moments_μB": {"Ti": {"from": 0.51, "to": 1.29}}, "net_spin_moment_μB_per_formula_unit": 14.26}, "without_it_on_the_same_k_points": {"sizes_of_spin_moments_μB": {"Ti": {"from": 0.51, "to": 1.29}}, "net_spin_moment_μB_per_formula_unit": 14.28}, "list_of_orders": [{"order": "parallel spins", "energy_meV_per_magnetic_atom": 0}, {"order": "spins opposed in all of the Ti1–Ti4 pairs at 2.71 Å, none of the Ti2–Ti5 pairs at 2.96 Å and none of the Ti3–Ti5 pairs at 2.98 Å", "energy_meV_per_magnetic_atom": 6.2}, {"order": "spins opposed in half of the Ti1–Ti4 pairs at 2.71 Å, half of the Ti2–Ti5 pairs at 2.96 Å and none of the Ti3–Ti5 pairs at 2.98 Å", "energy_meV_per_magnetic_atom": 21}]}, "structure": {"cell": {"a": 4.321, "c": 15.362}, "sites": [["Ti", "1a", 0, 0, 0], ["Ti", "1b", 0, 0, 0.5], ["Ti", "2g", 0, 0, 0.2344], ["Ti", "4i", 0, 0.5, 0.1069], ["Ti", "4i", 0, 0.5, 0.3679], ["Ir", "1c", 0.5, 0.5, 0], ["In", "1d", 0.5, 0.5, 0.5], ["In", "2h", 0.5, 0.5, 0.2391]], "relaxed_in": "r²SCAN", "starting_structure": "a calculated one from the Alexandria database"}, "ground_state": {"method": "r²SCAN", "program": "dft", "energy_above_hull_meV_per_atom": 34}, "notes_on_the_results": {"notes": ["By their coarse meshes of k-points, the list's energies can be several meV off.", "The magnetic order is undecided, since the lowest states are too close to rank with confidence. One of them has a net moment of 11.2 μB per formula unit, and the values are for another.", "This is the lowest state found from 63 collinear starts. The list's distances and energies, per magnetic atom, are from rougher runs with fewer k-points, on the structure relaxed from parallel spins. With the two compared states relaxed and with the full k-points, the best other state lies 2.6 meV per magnetic atom higher. The list leaves out further states, from +22 up. The atoms that count as magnetic here are 2/3 of the Ti."]}}